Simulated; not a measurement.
{"title": "The residual resistivity of CoSi2 (fluorite) with Ge on sites of Si, 12.1 for each 100 of all its sites, which is 18% of its Si sites", "composition, at.%": {"Co": 33.3, "Si": 54.6, "Ge": 12.1}, "the perfect crystal": "CoSi2 (fluorite), Fm-3m (225)", "series": ["The residual resistivity of CoSi2 (fluorite) with Ge on sites of Si", "The residual resistivity of CoSi2 (fluorite) with defects, about 12 for each 100 of all the crystal's sites", "The residual resistivity of silicides with Ge on sites of Si, about 12 for each 100 of all the crystal's sites"], "method": "The Kubo–Greenwood formula, summed by our own script on the levels and velocities of plane-wave PAW DFT in VASP 6.6.1, in r²SCAN, PBEsol and LDA, all on structures that PBEsol relaxed at 400 eV on 2×2×2 k-points. Each method has one self-consistent run on each cell, on 8 other inequivalent k-points, at 400 eV, with a Gaussian smearing of 0.1 eV and the PBE PAW datasets Si, Co and Ge. These cells have no spin, since PBEsol, begun with parallel moments, had kept none over 0.15 μB by the end of its relaxation, though its iterations can lose weak ones. A periodic cell conducts perfectly by itself, so each one's conductivity, as a mean over directions, was summed with an added scattering rate η of 0.1 to 0.5 eV (a Lorentzian's half width), and fitted to 1/(ρ + aη) + cη. The result is the cells' mean ρ, and the extrapolation is our own. The atoms are at rest, so it leaves out phonons, as well as grain boundaries, surfaces, spin–orbit coupling and localisation beyond the cell.", "structures found by": "Three supercells of different shapes each had 69 Co and 138 Si sites. In each, 25 random Si atoms were replaced by Ge. Each cell was shaken and relaxed on the learned potential PET-MAD, and PBEsol then relaxed its atoms and its cell. The disorder is frozen in, and wasn't annealed. We didn't calculate whether the crystal would hold so much, or would hold it in this form, so a real film may instead have other defects, clusters or a second phase.", "our tests": "We compared about 680 of our results with about 3 defects for each 100 sites, in PBEsol, with the dilute limit by another method and program, which they needn't match exactly. In hosts with ample carriers, about 530 defects with no spin gave a median of 0.99 times that limit, with four fifths between 0.78 and 1.22 times, and all between 0.3 and 2.5. Another 70 weak scatterers, whose limit is under 5 µΩ·cm, gave 0.8 to 2.3 times, and 34 that were run with spin 0.2 to 1.9. In semimetals and other hosts with few carriers, 46 gave 0.1 to 3.3 times. That leaves out the cases that we call unresolved and ten whose guests lay in another place, and no larger amount was compared. The functionals share these errors, so their spread is no bound on them.", "lab check": "This method narrowly passed its lab check on crystals. r²SCAN (or PBEsol, for three with moments) was off by a factor of 1.32 on average, where our limit for passing is 1.35, against the measured residual resistivities of 21 crystals with 2 to 26% of vacancies or solutes. It gave 0.6 to 1.3 times the measured value, but 3.5 times for one nitride whose perfect crystal is unstable. It put in the right order all ten pairs that differ only in amount, and whose measured values differ by over 20%. None had interstitials or exchanged atoms, and none was of NiAl, TiN, Ru, Mo, Rh or Ir.", "doubts": ["The perfect crystal should give zero, but gives 0.35 µΩ·cm in r²SCAN, 0.39 µΩ·cm in PBEsol and 0.4 µΩ·cm in LDA, as the fit can take low transitions between a crystal's own bands for scattering. This value may be too high by about as much.", "Some of these results are doubtful; see the notes after them."], "the methods' range, as % of their mean": 8, "each element's rough share of the states at the Fermi level within the atoms' spheres, in r²SCAN, %": {"Co": 77, "Si": 17, "Ge": 7}, "the first cell": {"vectors, Å": [[5.348, -8.061, 8.09], [-10.683, -8.046, -2.69], [7.99, -8.026, -10.731]], "atoms, Å": [["Si", 1.33, -14.74, -9.42], ["Si", 3.99, -12.03, -6.71], ["Si", 3.96, -12.08, -9.39], ["Si", 6.62, -9.36, -6.71], ["Si", 6.68, -9.34, -9.38], ["Si", -1.35, -14.73, -9.4], ["Si", 1.34, -17.43, -6.71], ["Si", 3.99, -14.72, -3.98], ["Si", 6.65, -12.09, -4.03], ["Si", 6.65, -12.06, -6.68], ["Si", -1.32, -17.42, -6.71], ["Si", 6.66, -14.77, -1.28], ["Si", 6.64, -14.76, -4.0], ["Si", 9.35, -12.1, -1.28], ["Si", 9.32, -12.05, -4.02], ["Si", 1.33, -17.43, -4.02], ["Si", 6.64, -17.44, -1.28], ["Si", 3.99, -6.69, -6.68], ["Si", 9.33, -14.74, -1.26], ["Si", 1.31, -20.16, -1.29], ["Si", 1.34, -20.12, -3.96], ["Si", 4.03, -17.41, -1.27], ["Si", 1.32, -9.36, -6.7], ["Si", -1.37, -14.74, -6.7], ["Si", 1.32, -12.03, -6.72], ["Si", 3.96, -9.36, -4.02], ["Si", 3.99, -9.37, -6.67], ["Si", -4.03, -14.71, -6.7], ["Si", -4.02, -14.74, -9.39], ["Si", -1.34, -12.06, -6.68], ["Si", 1.33, -14.77, -3.98], ["Si", 4.03, -12.06, -4.01], ["Si", 6.62, -9.35, -1.33], ["Si", -1.34, -14.71, -4.05], ["Si", 4.0, -14.76, 1.4], ["Si", 4.01, -14.78, -1.28], ["Si", 6.66, -12.11, 1.43], ["Si", -1.34, -17.47, -1.27], ["Si", 1.35, -14.72, -1.3], ["Si", 6.67, -14.76, 1.4], ["Si", -6.68, -12.07, -6.73], ["Si", 9.34, -12.09, 1.4], ["Si", -4.01, -9.37, -6.67], ["Si", -4.02, -12.06, -6.71], ["Si", -1.34, -9.36, -4.03], ["Si", -1.35, -9.37, -6.69], ["Si", 1.31, -6.7, -4.03], ["Si", -1.36, -12.05, -4.03], ["Si", 1.32, -9.36, -1.33], ["Si", 1.32, -9.35, -4.02], ["Si", 3.97, -6.72, -1.34], ["Si", 3.99, -6.7, -4.03], ["Si", -3.99, -12.05, -4.05], ["Si", 1.34, -12.08, 1.37], ["Si", 1.31, -12.07, -1.29], ["Si", 3.95, -9.38, 1.35], ["Si", 3.99, -9.35, -1.32], ["Si", -4.01, -14.74, -4.06], ["Si", -1.31, -12.02, -1.36], ["Si", 1.34, -14.77, 1.4], ["Si", 4.0, -12.1, 4.06], ["Si", 4.0, -12.09, 1.41], ["Si", 6.7, -9.4, 4.1], ["Si", -1.34, -14.78, 1.42], ["Si", 1.32, -4.03, -4.02], ["Si", -6.68, -9.35, -4.04], ["Si", -1.33, -17.45, 1.39], ["Si", -4.01, -6.7, -4.05], ["Si", -4.01, -9.38, -4.03], ["Si", -1.32, -6.71, -1.35], ["Si", -1.34, -6.71, -4.02], ["Si", 1.31, -4.03, -1.37], ["Si", -1.33, -9.36, 1.36], ["Si", -1.33, -9.38, -1.34], ["Si", 1.32, -6.74, 1.35], ["Si", 1.34, -6.72, -1.35], ["Si", -6.68, -12.06, -1.32], ["Si", -4.01, -9.37, -1.35], ["Si", 1.29, -9.41, 4.04], ["Si", 1.34, -9.39, 1.36], ["Si", 4.0, -6.68, 4.03], ["Si", 3.97, -6.72, 1.35], ["Si", -4.03, -12.05, 1.38], ["Si", -1.32, -14.77, 4.06], ["Si", -4.02, -4.0, -1.36], ["Si", 1.34, -12.09, 4.06], ["Si", 4.01, -9.43, 6.76], ["Si", -3.97, -14.76, 4.06], ["Si", -3.99, -14.77, 1.39], ["Si", -1.34, -12.08, 4.08], ["Si", -9.35, -9.39, -4.04], ["Si", -6.7, -6.7, -1.36], ["Si", -6.67, -9.38, -1.35], ["Si", 3.98, -14.74, -9.39], ["Si", -1.34, -4.04, -1.37], ["Si", -9.34, -9.35, -1.37], ["Si", -3.98, -9.4, 1.34], ["Si", 6.69, -14.74, -6.7], ["Si", -1.33, -6.74, 1.35], ["Si", 9.32, -12.08, -6.67], ["Si", 1.33, -17.41, -9.4], ["Si", -3.96, -12.09, 4.04], ["Si", 6.7, -17.44, -3.99], ["Si", -1.32, -9.41, 4.04], ["Si", 1.34, -6.72, 4.01], ["Si", -6.66, -12.08, 1.32], ["Si", 3.99, -17.44, -6.71], ["Si", 6.66, -20.12, -4.0], ["Si", 9.32, -17.46, -4.02], ["Si", 12.0, -14.75, -1.28], ["Si", 4.0, -20.14, -4.02], ["Si", -1.35, -14.73, -12.09], ["Si", 1.34, -12.05, -9.38], ["Co", 0.01, -16.05, -10.76], ["Co", 2.63, -13.37, -10.73], ["Co", 5.31, -10.71, -10.78], ["Co", -0.01, -18.77, -8.05], ["Co", 2.66, -16.12, -8.09], ["Co", 5.32, -13.4, -8.04], ["Co", 7.97, -10.69, -8.02], ["Co", 2.67, -18.77, -5.34], ["Co", 5.38, -16.1, -5.34], ["Co", 7.97, -13.39, -5.37], ["Co", 5.38, -18.78, -2.65], ["Co", 7.95, -16.09, -2.63], ["Co", 10.65, -13.4, -2.59], ["Co", -2.7, -13.42, -10.76], ["Co", -2.69, -16.03, -8.05], ["Co", -0.01, -13.39, -8.05], ["Co", 2.64, -10.72, -8.02], ["Co", 5.34, -8.01, -8.02], ["Co", 0.0, -16.09, -5.36], ["Co", 2.69, -13.38, -5.33], ["Co", 5.3, -10.73, -5.37], ["Co", 0.0, -18.83, -2.64], ["Co", 2.67, -16.06, -2.64], ["Co", 5.34, -13.45, -2.67], ["Co", 8.02, -10.75, -2.69], ["Co", 5.34, -16.09, 0.07], ["Co", 8.01, -13.44, 0.09], ["Co", -5.36, -13.41, -8.05], ["Co", -2.68, -10.72, -8.0], ["Co", -2.68, -13.39, -5.37], ["Co", -0.03, -10.69, -5.38], ["Co", 2.65, -8.03, -5.36], ["Co", -2.68, -16.08, -2.71], ["Co", 0.0, -13.39, -2.67], ["Co", 2.66, -10.67, -2.66], ["Co", 5.3, -8.01, -2.67], ["Co", 0.0, -16.1, 0.09], ["Co", 2.65, -13.44, 0.07], ["Co", 5.3, -10.72, 0.06], ["Co", 5.33, -13.43, 2.74], ["Co", 8.03, -10.77, 2.76], ["Co", -5.33, -10.7, -5.39], ["Co", -2.67, -8.04, -5.36], ["Co", -5.38, -13.42, -2.71], ["Co", -2.65, -10.69, -2.71], ["Co", -0.01, -8.04, -2.68], ["Co", 2.64, -5.39, -2.71], ["Co", -2.67, -13.4, 0.07], ["Co", 0.02, -10.69, 0.0], ["Co", 2.65, -8.04, 0.02], ["Co", -2.67, -16.1, 2.72], ["Co", 0.02, -13.44, 2.74], ["Co", 2.63, -10.76, 2.7], ["Co", 5.31, -8.04, 2.74], ["Co", 5.36, -10.76, 5.42], ["Co", -8.01, -10.68, -2.69], ["Co", -5.36, -8.06, -2.71], ["Co", -2.66, -5.35, -2.7], ["Co", -5.36, -10.7, 0.01], ["Co", -2.65, -8.07, 0.02], ["Co", 0.0, -5.41, -0.03], ["Co", -5.3, -13.42, 2.67], ["Co", -2.67, -10.71, 2.72], ["Co", 0.0, -8.06, 2.7], ["Co", 2.68, -5.39, 2.71], ["Co", -2.66, -13.43, 5.39], ["Co", 0.0, -10.76, 5.39], ["Co", 2.63, -8.08, 5.37], ["Co", -10.66, -8.06, -2.68], ["Ge", 4.02, -14.76, -6.69], ["Ge", -1.35, -17.41, -9.39], ["Ge", 1.31, -14.73, -6.7], ["Ge", 4.02, -17.43, -3.99], ["Ge", -1.36, -12.05, -9.4], ["Ge", 1.33, -12.04, -4.01], ["Ge", 3.96, -12.07, -1.31], ["Ge", 6.67, -9.37, -4.01], ["Ge", 1.34, -17.44, -1.3], ["Ge", 6.69, -12.08, -1.29], ["Ge", -1.33, -17.45, -4.0], ["Ge", -1.31, -14.76, -1.31], ["Ge", -4.04, -14.74, -1.32], ["Ge", 6.68, -9.42, 1.39], ["Ge", -4.0, -12.04, -1.35], ["Ge", -6.69, -12.06, -4.05], ["Ge", -1.31, -12.06, 1.38], ["Ge", 4.0, -9.42, 4.06], ["Ge", -4.0, -6.71, -1.35], ["Ge", -1.36, -4.02, 1.33], ["Ge", 1.36, -4.03, 1.34], ["Ge", 9.29, -14.74, -3.98], ["Ge", 1.32, -20.1, -6.68], ["Ge", 3.99, -9.37, -9.38], ["Ge", 12.02, -14.78, -4.0]]}, "notes_on_the_results": {"doubts": ["In r²SCAN, PBEsol and LDA a higher range of η moves the value by over 20%."]}, "run_times": ["relaxations with the learned potential PET-MAD, and not DFT, 4 runs (207 atoms): 36 to 48 s each on 4 vCPUs (AMD EPYC).", "PBEsol test for moments, in VASP, 4 runs (207 atoms): 1,277 to 2,095 s each on 32 vCPUs (AMD EPYC, Intel Xeon).", "PBEsol relaxation, in VASP, 4 runs (207 atoms): 724 to 2,115 s each on 32 vCPUs (AMD EPYC).", "r²SCAN single point with optical matrix elements, in VASP, 6 runs (207 atoms): 1,661 to 4,263 s each on 32 vCPUs (AMD EPYC, Intel Xeon).", "PBEsol single point with optical matrix elements, in VASP, 6 runs (207 atoms): 1,045 to 3,134 s each on 32 vCPUs (AMD EPYC, Intel Xeon).", "LDA single point with optical matrix elements, in VASP, 6 runs (207 atoms): 1,240 to 2,124 s each on 32 vCPUs (AMD EPYC, Intel Xeon)."]}